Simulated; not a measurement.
{"formula": "AgInGeTe4", "space_group": "I-4", "property": "second-order optical susceptibility", "method": {"name": "r²SCAN perturbation theory to third order, for the electrons at low frequency with the ions held, on the structure from r²SCAN+rVV10", "program": "The DFT code, with our own scripts for the figures over directions", "known_error": "In our tests on CdTe, ZnGeP₂, GaAs and ZnO, whose gaps in r²SCAN are under 1.5 eV, the largest entries were 1.2, 1.2, 1.35 and 3.2 times those measured with infrared light (ZnO's by Zu et al., arXiv:2304.14532), and a smaller entry was far rougher."}, "notes": ["The response has local fields but no excitons, and keeps r²SCAN's own gap, which is about 1.0 eV on its k-mesh, though a mesh can miss the band edges.", "d is half of χ⁽²⁾, in Voigt's notation with x, y and z along a, b and c. Symmetry, and Kleinman's at low frequency, gives the entries that aren't listed, and all change sign in the inverted crystal.", "A powder's d is Kurtz and Perry's root mean square over orientations, which ignores phase matching. The largest d is a size, without its sign.", "The values leave out spin–orbit coupling.", "The remaining notes are on the crystal's structure and ground state.", "r²SCAN+rVV10 puts Cu's and Ag's filled d levels too high, so such a compound's gap is typically 0.6 to 1.1 eV too narrow, and can close.", "With spin–orbit coupling a gap in r²SCAN+rVV10 is usually too narrow, so it needn't be nearer the real one than the gap without."], "values": {"powder_d_pm_per_V": 223, "largest_d_with_pump_and_harmonic_polarised_alike_pm_per_V": 305, "light_polarised_for_that_d": "at θ = 55° from z and φ = −30° from x", "d_pm_per_V": {"d14": 230, "d31": -129}, "refractive_indices_for_light_polarised": {"across c": 3.336, "along c": 3.344}, "miller_ratio_pm_per_V": 0.214}, "structure": {"cell": {"a": 6.145, "c": 11.901}, "sites": [["Ag", "2a", 0, 0, 0], ["In", "2c", 0, 0.5, 0.25], ["Ge", "2b", 0, 0, 0.5], ["Te", "8g", 0.2054, 0.2677, 0.6329]], "relaxed_in": "r²SCAN+rVV10", "starting_structure": "a guess, made by putting other elements into another crystal's structure, and relaxing or resizing it with learned potentials"}, "ground_state": {"method": "r²SCAN+rVV10", "program": "dft", "energy_above_hull_meV_per_atom": 0, "magnetic_order": "none"}, "notes_on_the_results": {"notes": ["Miller's ratio is the powder's d over the cube of the mean linear susceptibility. The run bounds its own numerical error at 0.26 pm/V in an entry of d."]}, "run_times": {"this_property": ["r²SCAN DFPT Raman tensors and χ⁽²⁾ with their ground state (7 atoms, 4×4×4 k-mesh, 9×9×9 k-mesh for the density and further k-points of its own for the field's response): 8.9 min on 16 vCPUs (AMD EPYC)."]}}